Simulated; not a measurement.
{"material": "amorphous SiO₂/largely crystalline HfO₂ with an oxide layer of 75% Zr and 25% Hg", "family": "dipole layers between amorphous silica and largely crystalline hafnia", "design": {"dopant": "Zr", "codopant": "Hg", "share": 25}, "added_cations_1e14_per_cm2": {"Hg": 1.81, "Zr": 5.44}, "method": "Learned potentials made this structure. NEP89 quenched the two films, and PET-MAD relaxed them, and then, with every mass set to 25 u, melted the middle of the stack at 5000 K, held it at 3200 K for 4.5 ps, cooled it to 1400 K in 9 ps and then to 100 K, and relaxed it. r²SCAN at 500 eV (PAW, Γ point, dipole correction) then relaxed it for up to 12 steps, towards 0.12 eV/Å. Atoms tagged 0 stayed where the potentials put them, and those tagged 2 moved as one body. The undoped stacks' and crystalline oxides' values were calculated beforehand in the DFT code, with the same PAW files. A threshold shift is the vacuum step of a blank, which is the same stack with a layer of HfO₂, less this stack's.", "check_against_measurements": "This method missed its check: for six elements, differences between mean shifts were 0.32 V off, where 0.25 was allowed and predicting no change gives 0.44. That supports a large change's direction, and not its size. The other quantities are unchecked. No measured shift was compared for Hg. No measured shift was compared for Zr.", "limits": "There is no silicon channel, gate metal or fixed charge, and the layer was put at the interface by hand. The potentials have no explicit long-range electrostatics. PET-MAD's energies favour large dipoles more than r²SCAN's do, so it probably exaggerates differences between layers. The slab's free faces can set its gap. The melt's height is fixed by an assumed volume for each oxide, which the added thickness mostly repeats.", "note": "This is one small glass. Its step scatters from glass to glass by 0.6 to 1.2 V, depending on the layer, so only the mean of many is a prediction. A state's shares are as the DFT code divides it among the atoms, and another division would give other shares.", "zero_of_the_shifts": "The blank only adds HfO₂ to HfO₂, which should shift nothing, yet its vacuum step lies 0.26 ± 0.05 V from that of the stack with no layer, for an unknown cause. So the zero of these shifts is unsure by about that much, and those from the blank were mostly more negative than the measured ones.", "threshold_shift_of_all_cells_V": {"mean": -0.465, "standard_error": 0.078, "cells": 104, "mean_from_the_stack_with_no_layer": -0.166}, "r2SCAN": {"vacuum_step_hafnia_less_silica_eV": -0.802, "slab_gap_eV": 2.89, "highest_filled_state_shares": {"O": 0.95, "Si": 0.0, "Hf": 0.05, "Hg": 0.0, "Zr": 0.0}, "lowest_empty_state_shares": {"O": 0.51, "Si": 0.02, "Hf": 0.02, "Hg": 0.4, "Zr": 0.05}, "threshold_shift_V": -0.3, "largest_force_left_eV_per_angstrom": 1.174, "dopants": {"Hg": {"effective_coordination_number": 3.66, "oxygen_bond_angstrom": 2.239, "share_of_its_oxygens_on_Si": 0.75, "share_of_its_oxygens_on_Hf": 0.5}, "Zr": {"effective_coordination_number": 5.18, "oxygen_bond_angstrom": 2.088, "share_of_its_oxygens_on_Si": 0.28, "share_of_its_oxygens_on_Hf": 0.68}}, "Si_O_Si_bridges": 42, "oxygens_on_one_Si": 12, "O_O_bonds": 0}, "structure_from_the_learned_potentials": {"cell_angstrom": [10.5, 10.5, 29.0], "elements": "O Si O Si O O Si Si O Si O Si O O O O Si O O O O Si Si O O O Si O O O O O Si O O O O Si O O O O Si O O Si Si Si O O O Si O O Si O O O O O O Si Si O O O O O Si Si Si Si O O O O O Hf O Hf O Hf O O O O Hf O O O Hf O O O Hf Hf O O O O O Hf O O O Hf O O O O O Hf Hf Hf Hf Hf Hf O O Hf O O O O Hf Hf O Hf O O Hf O Hf O O O O Hf Hf Hf O O O O O O Hg Zr O O Zr Zr O O Zr O O Hg O O O Zr O O Zr O", "tags": "1100011110000011101010000110011010101000100101000000110010011111111111001212111211112212122112111112212212221221121221222122121222221111221212111111111111111111111111", "positions_angstrom": [[2.026, 10.269, 12.822], [6.742, 2.45, 11.218], [5.775, 4.204, 5.481], [0.482, 7.724, 6.124], [7.397, 4.171, 7.491], [3.034, 3.79, 9.878], [5.513, 10.485, 10.565], [4.273, 8.16, 11.746], [6.484, 3.249, 12.617], [7.151, 4.893, 6.044], [1.87, 5.605, 8.359], [2.647, 4.184, 8.37], [4.549, 8.046, 6.382], [10.038, 4.964, 7.356], [6.894, 2.721, 9.595], [6.865, 5.312, 10.628], [6.247, 6.573, 9.853], [0.224, 9.252, 5.58], [7.453, 7.713, 9.723], [6.677, 8.81, 7.495], [5.486, 1.408, 11.297], [1.114, 0.074, 6.032], [10.056, 5.0, 5.724], [2.691, 8.866, 8.285], [0.391, 0.531, 7.4], [1.177, 4.566, 11.473], [2.584, 3.78, 11.431], [0.072, 7.45, 7.7], [1.223, 1.496, 5.251], [10.134, 5.904, 9.844], [8.054, 1.533, 11.601], [8.544, 4.627, 5.22], [2.879, 9.603, 9.702], [0.797, 4.043, 5.244], [2.524, 2.216, 11.825], [3.434, 2.932, 5.535], [6.879, 10.257, 9.727], [5.918, 7.465, 7.013], [4.088, 4.281, 7.634], [10.306, 6.548, 5.242], [3.89, 7.89, 13.279], [8.363, 1.619, 7.586], [0.286, 5.98, 8.38], [0.13, 1.372, 12.034], [2.669, 10.062, 6.086], [8.599, 10.195, 15.593], [9.507, 0.617, 8.208], [7.537, 9.067, 8.84], [5.611, 6.534, 8.305], [2.092, 7.518, 6.072], [8.942, 9.605, 8.313], [4.738, 3.371, 6.438], [9.463, 3.493, 10.736], [9.837, 1.188, 9.645], [7.131, 2.637, 7.975], [1.788, 3.089, 7.498], [9.497, 5.533, 12.452], [5.706, 2.26, 7.208], [6.842, 6.506, 6.076], [8.224, 8.678, 15.951], [4.296, 10.368, 9.519], [9.5, 1.901, 11.03], [3.166, 4.422, 14.136], [5.046, 7.024, 10.884], [3.505, 4.57, 12.506], [2.956, 8.474, 10.858], [5.32, 9.408, 11.748], [1.799, 0.19, 10.229], [1.646, 0.864, 11.727], [10.139, 4.898, 11.122], [1.808, 2.898, 5.86], [3.081, 8.616, 6.72], [1.885, 2.84, 16.468], [2.002, 9.028, 23.776], [10.424, 2.647, 18.206], [5.502, 9.026, 23.772], [3.822, 8.198, 18.905], [0.105, 6.356, 19.341], [0.738, 7.564, 14.006], [3.753, 2.628, 23.338], [2.107, 0.04, 20.084], [3.87, 1.47, 19.576], [3.762, 2.982, 14.508], [6.13, 6.039, 17.908], [3.755, 4.098, 21.947], [7.254, 4.096, 21.956], [0.02, 5.788, 14.162], [2.011, 6.585, 23.721], [5.541, 2.674, 19.642], [0.252, 4.1, 21.96], [7.252, 2.624, 23.343], [0.822, 0.19, 17.886], [0.962, 8.009, 18.828], [9.002, 6.584, 23.728], [3.798, 6.338, 19.562], [0.409, 1.223, 19.574], [9.027, 0.571, 20.068], [5.731, 2.577, 16.139], [1.951, 5.509, 20.05], [2.006, 3.776, 23.768], [7.256, 1.371, 21.757], [5.59, 9.354, 18.291], [3.76, 6.626, 21.762], [0.245, 1.374, 21.762], [6.339, 6.713, 14.551], [5.505, 5.215, 22.244], [0.25, 9.346, 21.962], [7.255, 6.624, 21.766], [7.271, 4.64, 16.379], [3.751, 9.346, 21.956], [9.0, 3.775, 23.776], [3.628, 1.683, 16.064], [2.04, 3.84, 18.155], [3.754, 7.877, 23.349], [2.231, 9.258, 17.986], [0.252, 7.879, 23.356], [9.002, 5.216, 22.252], [9.232, 5.943, 15.593], [5.504, 1.332, 23.708], [7.252, 7.876, 23.352], [3.751, 1.371, 21.756], [6.833, 8.302, 19.391], [7.254, 9.343, 21.958], [5.504, 6.582, 23.722], [7.455, 6.82, 16.331], [0.251, 2.628, 23.346], [5.43, 0.118, 20.135], [5.503, 10.46, 22.239], [0.254, 6.627, 21.77], [9.0, 9.027, 23.78], [2.001, 10.463, 22.245], [5.5, 3.774, 23.769], [7.264, 6.44, 19.566], [8.722, 6.54, 18.08], [2.019, 0.509, 15.591], [7.672, 3.244, 18.469], [2.001, 1.336, 23.713], [9.001, 10.463, 22.246], [7.211, 1.468, 19.48], [2.005, 5.216, 22.246], [3.896, 2.703, 17.871], [8.998, 1.333, 23.719], [4.74, 0.558, 14.74], [3.827, 0.156, 17.878], [5.5, 5.461, 20.189], [2.077, 2.591, 19.734], [6.668, 5.688, 12.739], [9.11, 4.19, 17.104], [0.478, 5.15, 17.815], [8.933, 0.731, 16.784], [1.46, 9.356, 14.472], [4.402, 7.431, 15.163], [10.161, 10.222, 14.909], [8.991, 5.458, 20.233], [0.242, 1.501, 16.269], [9.761, 3.168, 15.592], [6.671, 0.428, 17.937], [8.377, 8.61, 12.568], [5.613, 8.219, 16.585], [3.86, 5.564, 15.057], [7.598, 0.476, 14.555], [6.137, 1.8, 14.354], [3.611, 5.152, 18.016], [2.662, 8.455, 16.073], [5.789, 3.904, 17.742], [1.57, 4.608, 14.314]]}, "structure_after_r2SCAN": {"cell_angstrom": [10.5, 10.5, 29.0], "elements": "O Si O Si O O Si Si O Si O Si O O O O Si O O O O Si Si O O O Si O O O O O Si O O O O Si O O O O Si O O Si Si Si O O O Si O O Si O O O O O O Si Si O O O O O Si Si Si Si O O O O O Hf O Hf O Hf O O O O Hf O O O Hf O O O Hf Hf O O O O O Hf O O O Hf O O O O O Hf Hf Hf Hf Hf Hf O O Hf O O O O Hf Hf O Hf O O Hf O Hf O O O O Hf Hf Hf O O O O O O Hg Zr O O Zr Zr O O Zr O O Hg O O O Zr O O Zr O", "tags": "1100011110000011101010000110011010101000100101000000110010011111111111001212111211112212122112111112212212221221121221222122121222221111221212111111111111111111111111", "positions_angstrom": [[2.472, 10.285, 12.758], [6.851, 2.438, 11.16], [5.775, 4.204, 5.481], [0.482, 7.724, 6.124], [7.397, 4.171, 7.491], [2.953, 3.728, 9.858], [5.583, 10.447, 10.61], [4.392, 8.019, 11.766], [6.671, 3.344, 12.483], [7.151, 4.893, 6.044], [1.87, 5.605, 8.359], [2.647, 4.184, 8.37], [4.549, 8.046, 6.382], [10.038, 4.964, 7.356], [6.914, 2.692, 9.579], [7.067, 5.25, 10.41], [6.329, 6.522, 9.805], [0.224, 9.252, 5.58], [7.457, 7.734, 9.739], [6.677, 8.81, 7.495], [5.65, 1.344, 11.404], [1.114, 0.074, 6.032], [10.056, 5.0, 5.724], [2.691, 8.866, 8.285], [0.391, 0.531, 7.4], [1.387, 4.683, 11.73], [2.719, 3.756, 11.434], [0.072, 7.45, 7.7], [1.223, 1.496, 5.251], [10.254, 5.848, 9.893], [8.18, 1.58, 11.622], [8.544, 4.627, 5.22], [2.94, 9.519, 9.73], [0.797, 4.043, 5.244], [2.492, 2.223, 11.836], [3.434, 2.932, 5.535], [6.921, 10.272, 9.739], [5.918, 7.465, 7.013], [4.088, 4.281, 7.634], [10.306, 6.548, 5.242], [4.092, 7.796, 13.348], [8.363, 1.619, 7.586], [0.286, 5.98, 8.38], [0.219, 1.116, 12.074], [2.669, 10.062, 6.086], [9.25, 10.175, 15.204], [9.507, 0.617, 8.208], [7.537, 9.067, 8.84], [5.611, 6.534, 8.305], [2.092, 7.518, 6.072], [8.942, 9.605, 8.313], [4.738, 3.371, 6.438], [9.845, 3.401, 10.823], [9.87, 1.153, 9.65], [7.131, 2.637, 7.975], [1.788, 3.089, 7.498], [9.692, 5.488, 12.509], [5.706, 2.26, 7.208], [6.842, 6.506, 6.076], [8.791, 8.695, 15.621], [4.341, 10.333, 9.61], [9.67, 1.814, 11.073], [3.911, 4.224, 13.921], [5.183, 6.879, 10.947], [3.92, 4.41, 12.273], [3.092, 8.355, 10.86], [5.436, 9.298, 11.745], [1.848, 0.09, 10.245], [1.778, 0.778, 11.733], [10.336, 4.878, 11.181], [1.808, 2.898, 5.86], [3.081, 8.616, 6.72], [2.509, 2.656, 16.154], [2.55, 9.003, 23.386], [10.943, 2.57, 17.762], [6.05, 9.001, 23.382], [4.391, 8.271, 18.586], [0.651, 6.33, 19.012], [1.205, 7.412, 13.661], [4.301, 2.604, 22.948], [2.664, 0.044, 19.648], [4.455, 1.553, 19.254], [4.332, 2.668, 14.147], [6.802, 5.985, 17.495], [4.303, 4.073, 21.557], [7.802, 4.072, 21.566], [0.66, 5.584, 13.958], [2.559, 6.56, 23.331], [6.136, 2.705, 19.269], [0.8, 4.076, 21.57], [7.799, 2.599, 22.953], [1.157, 0.085, 17.593], [1.632, 7.945, 18.565], [9.549, 6.559, 23.338], [4.275, 6.409, 19.208], [0.944, 1.238, 19.214], [9.578, 0.583, 19.676], [6.357, 2.516, 15.801], [2.51, 5.423, 19.648], [2.554, 3.752, 23.378], [7.804, 1.347, 21.367], [6.158, 9.373, 18.003], [4.308, 6.601, 21.372], [0.792, 1.35, 21.372], [6.875, 6.954, 14.169], [6.053, 5.19, 21.854], [0.798, 9.322, 21.572], [7.803, 6.6, 21.376], [7.926, 4.624, 15.902], [4.299, 9.321, 21.566], [9.548, 3.75, 23.386], [4.21, 1.509, 15.863], [2.645, 3.906, 17.743], [4.301, 7.852, 22.959], [2.737, 9.334, 17.738], [0.8, 7.855, 22.966], [9.55, 5.191, 21.862], [9.954, 5.923, 15.428], [6.051, 1.307, 23.318], [7.8, 7.852, 22.962], [4.299, 1.346, 21.366], [7.344, 8.276, 19.067], [7.802, 9.319, 21.568], [6.052, 6.557, 23.332], [8.199, 6.749, 16.104], [0.798, 2.603, 22.956], [5.991, 0.146, 19.746], [6.051, 10.435, 21.849], [0.802, 6.602, 21.38], [9.548, 9.002, 23.39], [2.548, 10.438, 21.855], [6.048, 3.749, 23.379], [7.811, 6.429, 19.253], [9.316, 6.758, 17.808], [2.674, 0.166, 15.564], [8.253, 3.196, 18.044], [2.548, 1.311, 23.323], [9.548, 10.439, 21.856], [7.788, 1.452, 19.133], [2.553, 5.192, 21.856], [4.52, 2.834, 17.492], [9.546, 1.308, 23.329], [5.406, 0.349, 14.543], [4.419, 0.22, 17.58], [5.992, 5.487, 19.75], [2.639, 2.611, 19.285], [7.136, 5.65, 12.522], [9.748, 4.038, 16.675], [0.978, 5.082, 17.49], [9.421, 0.91, 16.194], [2.091, 9.064, 14.269], [4.768, 7.114, 15.264], [10.811, 10.089, 14.64], [9.523, 5.382, 19.819], [0.867, 1.389, 15.932], [10.551, 3.197, 15.118], [7.306, 0.387, 17.586], [6.902, 9.048, 13.792], [6.109, 8.196, 16.264], [5.035, 5.133, 14.726], [8.147, 0.263, 14.078], [6.581, 1.802, 14.053], [4.075, 5.388, 17.5], [3.128, 8.129, 15.919], [6.43, 3.898, 17.376], [2.444, 4.772, 14.401]]}, "run_times": ["melt and quench of 2 cells with the learned potential PET-MAD, 64 runs (166 atoms): 2,075 to 6,027 s each on 4 vCPUs (AMD EPYC, Intel Xeon).", "r²SCAN relaxation, 120 runs (166 atoms): 161 to 1,134 s each on 16 vCPUs (AMD EPYC, Intel Xeon).", "HSE06 single point, 3 runs (166 atoms): 475 to 554 s each on 16 vCPUs (AMD EPYC)."]}